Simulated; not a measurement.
{"formula": "Na3BiO3", "space_group": "I-43m", "property": "Seebeck coefficient against doping and temperature", "of": {"carriers": "holes"}, "method": {"name": "Boltzmann equation at a constant relaxation time, on r²SCAN's bands with spin–orbit coupling", "program": "The DFT code and BoltzTraP2 26.3.1", "known_error": "In our only tests with gaps over 1 eV in r²SCAN, on three oxides and TiCoSb, whose gaps reach 2.2 eV, it fell short of all 14 measured coefficients, typically by a third."}, "notes": ["BoltzTraP2 interpolated the bands from 23 k-points that symmetry leaves distinct, and misses further points near the edges by about 2 meV.", "Each mass is that of one parabolic band with as many holes and the same conductivity or Seebeck coefficient.", "While one sign of carrier conducts, the coefficient depends on how the relaxation time changes with energy, and not on its length. The second set of values has scattering in proportion to the density of states, which in doped crystals missed measurements by more, nearly always falling short, and sometimes had the wrong sign.", "Doping only moves the Fermi level in the static crystal's bands, which is crude at 10²¹ per cm³. Phonon drag and polarons are left out, and whether the crystal can be so doped or so heated isn't calculated.", "The remaining notes are on the crystal's structure and ground state.", "With spin–orbit coupling a gap in r²SCAN is usually too narrow, so it needn't be nearer the real one than the gap without."], "caution": "Some of these results are doubtful; see the notes after them.", "structure": {"cell": {"a": 9.606}, "sites": [["Na", "24g", 0.1229, 0.1229, 0.4021], ["Bi", "8c", 0.3575, 0.3575, 0.3575], ["O", "24g", 0.1289, 0.1289, 0.6436]], "relaxed_in": "r²SCAN", "starting_structure": "a calculated one from the Materials Project"}, "values": {"net_doping_per_cm3": [1e+18, 1e+19, 1e+20, 1e+21], "seebeck_coefficient_microvolt_per_K": {"300 K": [818, 620, 421, 221], "600 K": [843, 645, 446, 244], "900 K": [846, 648, 449, 247]}, "seebeck_coefficient_with_scattering_by_density_of_states_microvolt_per_K": {"300 K": [816, 617, 421, 239], "600 K": [873, 674, 476, 276], "900 K": [868, 670, 471, 268]}, "conductivity_over_relaxation_time_1e18_per_ohm_m_s": {"300 K": [0.002, 0.02, 0.2, 1.9], "600 K": [0.0016, 0.016, 0.16, 1.5], "900 K": [0.0013, 0.013, 0.13, 1.3]}, "fermi_level_below_the_valence_band_top_eV": {"300 K": [-0.19, -0.13, -0.07, 0.0], "600 K": [-0.42, -0.3, -0.18, -0.06], "900 K": [-0.66, -0.48, -0.3, -0.12]}, "conductivity_mass_in_electron_masses": {"300 K": [14, 14, 14, 15], "600 K": [18, 18, 18, 18], "900 K": [21, 21, 21, 22]}, "seebeck_mass_in_electron_masses": {"300 K": [12, 12, 12, 11], "600 K": [7.5, 7.5, 7.4, 7.0], "900 K": [5.1, 5.1, 5.1, 4.7]}, "highest_power_factor_over_relaxation_time_1e10_W_per_m_K2_s": {"300 K": 9.4, "600 K": 9.2, "900 K": 7.8}, "doping_at_that_power_factor_per_cm3": {"300 K": 1e+21, "600 K": 1e+21, "900 K": 1e+21}, "seebeck_coefficient_at_that_power_factor_microvolt_per_K": {"300 K": 221, "600 K": 244, "900 K": 247}, "gap_of_these_bands_eV": 3.25}, "ground_state": {"method": "r²SCAN", "program": "dft", "energy_above_hull_meV_per_atom": 0, "magnetic_order": "none"}, "notes_on_the_results": {"notes": ["The holes are so heavy that they may hop rather than move in bands, which the calculation assumes.", "The bands have a gap of 3.25 eV, against a gap of 3.42 eV without spin–orbit coupling.", "Within 0.3 eV of their top, the valence bands have maxima at Γ (one valley), at Γ (one valley, shared by 2 bands, 0.02 eV lower) and at H (one valley, 0.09 eV lower). Valleys with a barrier of under 15 meV between them count as one.", "The highest power factor is sought among the dopings of 10¹⁷ to 10²¹ per cm³ that give the coefficient the carriers' own sign, and leave the Fermi level within 0.5 eV of the gap. At 300, 600 and 900 K it is still rising at one of those limits.", "The remaining notes are on the crystal's structure and ground state.", "Learned potentials relaxed some other structures of this formula and put them higher, and DFT didn't calculate them, so one may still be lower.", "Without spin–orbit coupling, a wide gap in r²SCAN of an oxide of Bi is typically within about 10% of the measured edge of absorption."]}, "run_times": {"this_property": ["r²SCAN+SOC single point with band energies, 2 runs (28 atoms, 3×3×3 k-mesh): 28 s (bands at 10 k-points) and 2.6 min (bands at 53 k-points) on 16 vCPUs (Intel Xeon).", "BoltzTraP2, band interpolation and Boltzmann transport (28 atoms, 50 bands, 23 irreducible k-points): 7 s on 4 vCPUs (AMD EPYC).", "BoltzTraP2, band interpolation and search for valleys (28 atoms, 50 bands, 23 irreducible k-points): 2 s on 4 vCPUs (AMD EPYC).", "Together these used 49 vCPU-minutes."]}}